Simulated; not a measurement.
{"formula": "Ba3Sn2P4", "space_group": "P2_1/c", "property": "point defect", "of": {"defect": "S on P's site", "site": ["P", "4e", 0.0694, 0.6793, 0.1989]}, "method": {"name": "HSE06 supercell at one k-point, with the atoms held where r²SCAN+rVV10 left them after a search in PBEsol, and corrected for its size", "program": "VASP 6.6.1, with our DFT code for the band gap and the permittivities, and pydefect 0.10.1 for the correction"}, "notes": ["Charges from +1 to −1 were calculated, in a supercell of 108 atoms whose images lie 13.1 Å apart. There, at one mean-value k-point, away from Γ, VASP relaxed twelve defect structures with PBEsol, and then, with r²SCAN+rVV10, the best at each charge that the defect held. A relaxation stops, often at its first step in the second functional, once it is predicted to gain under 4 meV more in the first or 8 meV in the second, and that gain is counted. One that runs out of steps may have up to 50 meV left. The size correction (after Kumagai and Oba) uses a static permittivity of 16.8 to 18.2 by axis. Of three sites it is on the one that is lowest at a charge of +1, by 0.59 and 0.64 eV in PBEsol. Its other charges were started only there, and on another site its levels may differ. Of the four sites that P has, only three were calculated.", "VASP then ran HSE06 on four of the defect's structures and on the perfect cell, with the atoms held. Those are the states that were stable in r²SCAN or might become so, and the hybrid hasn't tested any other charge. The valence-band top is the perfect cell's highest level, moved by r²SCAN's step from its k-point to the true top, and the gap of 1.3 eV is HSE06's by our DFT code. These values leave out spin–orbit coupling, which hardly changes the ground state's gap.", "Only the nearest neighbours are listed, so longer bonds may be left out."], "caution": "Some of these results are doubtful; see the notes after them.", "structure": {"cell": {"a": 7.906, "b": 19.331, "c": 7.878, "beta": 112.82}, "sites": [["Ba", "4e", 0.1813, 0.1955, 0.0515], ["Ba", "4e", 0.233, 0.0614, 0.5481], ["Ba", "4e", 0.2968, 0.688, 0.9302], ["Sn", "4e", 0.2276, 0.5055, 0.5542], ["Sn", "4e", 0.3542, 0.6203, 0.413], ["P", "4e", 0.0268, 0.5571, 0.7099], ["P", "4e", 0.0694, 0.6793, 0.1989], ["P", "4e", 0.4421, 0.1897, 0.8166], ["P", "4e", 0.4688, 0.072, 0.2811]], "relaxed_in": "r²SCAN+rVV10", "starting_structure": "a measured one from the Crystallography Open Database"}, "values": {"host_band_gap_eV": 1.34, "stable_charges": [1, -1], "further_charges_may_be_stable": true, "transition_levels": [{"charges": "+1/-1", "above_valence_band_eV": 1.27, "below_conduction_band_eV": 0.07}]}, "ground_state": {"method": "r²SCAN+rVV10", "program": "our DFT code", "energy_above_hull_meV_per_atom": 0, "magnetic_order": "none"}, "notes_on_the_results": {"notes": ["As the Fermi level rises through the gap, the defect's charge goes from +1 to −1. (+1/−1) lies 1.27 eV above the valence-band top and 0.07 eV below the conduction-band bottom. It takes more than one electron at once, but there the charge 0 lies 0.05 eV higher by a hydrogen-like estimate, so near that a negative U isn't shown.", "Counting from the valence-band top, the study from r²SCAN+rVV10's energies, in the same gap, has (+1/−1) at 1.22 eV.", "At a charge of +1, it has 1 Sn at 2.55 Å, where P had 1 Sn at 2.50 Å. At a charge of −1, it has 5 Ba at 2.98 to 3.37 Å and 1 Sn at 3.15 Å, where P had 1 Sn at 2.50 Å and 2 Ba at 3.26 Å, and lies 0.6 Å off the site.", "The level (+1/−1) lies so near the conduction-band bottom that the charge −1 may not be stable.", "The remaining notes are on the crystal's structure and ground state.", "At its size, the gap in r²SCAN+rVV10 is typically 20 to 40% too narrow, by our tests, and can be under half the real one."], "on_the_method": {"known_error": "Twenty donors' levels were 0.13 eV from measured ones on average, but the eight deeper than 0.1 eV were 0.3 off and the worst 1.2."}}, "run_times": {"this_property": ["Our DFT code, r²SCAN single point (36 atoms, 10 k-points): 37 s on 4 vCPUs (AMD EPYC).", "Our DFT code, r²SCAN single point (36 atoms, 48 k-points): 29 s on 16 vCPUs (AMD EPYC).", "Our DFT code, r²SCAN single point with band energies, 3 runs (36 atoms, 10 k-points): from 17 s (bands at 10 k-points) to 42 s (bands at 43 k-points) on 16 vCPUs (AMD EPYC), summing to 78 s.", "Our DFT code, HSE06 single point with band energies (36 atoms, 6 k-points, bands at 3 k-points): 5.1 min on 32 vCPUs (AMD EPYC).", "Our DFT code, r²SCAN single point with band energies (36 atoms, 20 k-points, bands at 4 k-points): 21 s on 16 vCPUs (AMD EPYC).", "Our DFT code, r²SCAN DFPT Γ-point phonons, permittivity and Born charges with their ground state (36 atoms, 24 k-points, further k-points of its own for the field's response): 8.5 min on 16 vCPUs (AMD EPYC).", "pydefect, finite-size charge corrections, 28 runs: 2 to 10 s each on 4 vCPUs (AMD EPYC), summing to 1.8 min.", "Its runs, timed or not, include those on the perfect crystal, and the semilocal search for the defect's structures."]}}